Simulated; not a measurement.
{"formula": "Y2TeS2", "space_group": "Immm", "property": "relaxed structure and formation energy", "method": {"name": "r²SCAN+rVV10", "program": "dft", "known_error": "On compounds with a large volume per atom in our tests, it missed measured formation enthalpies by 0.06 eV per atom and volumes by 1.7% on average. Its competing phases and elements may have used one too. Put on one zero, their energies agreed within 0.13 meV per atom in nine of ten, but about one magnetic run in fifty ended in another state."}, "notes": ["A learned potential took the relaxation's first steps, and DFT finished it. No distortion of lower symmetry was looked for, except any that an order of spins or orbitals brings, so the crystal may be unstable against one.", "The values with spin–orbit coupling rest on a further run, with no atom moved. All the others leave it out.", "The hull is built from a list of measured and predicted phases of these elements, in the same method. Most of those were relaxed by a learned potential and then loosely by DFT, which in a few left the potential's cell as it was.", "In our tests the cohesive energies of 22 transition metals missed by 0.4 eV per atom on average, and a compound carries its elements' errors in proportion.", "The formation energy is relative to hcp Y (ferromagnetic in r²SCAN+rVV10, unlike the real metal; the moments lower that metal by about 40 meV per Y atom), trigonal Te and orthorhombic S₈.", "The relaxed crystal is itself among the listed phases, one from the Materials Project.", "The gap in r²SCAN+rVV10 is typically 20 to 30% too narrow, by our tests.", "With spin–orbit coupling a gap in r²SCAN+rVV10 is usually too narrow, so it needn't be nearer the real one than the gap without."], "values": {"formation_energy_eV_per_atom": -2.165, "energy_above_hull_meV_per_atom": 15, "cohesive_energy_eV_per_atom": 5.63, "band_gap_eV": 2.14, "gap_is_direct": false, "least_direct_gap_eV": 2.41, "density_g_per_cm3": 4.11, "volume_Å3_per_atom": 29.87, "magnetic_order": "none", "formation_energy_with_spin_orbit_eV_per_atom": -2.162, "band_gap_with_spin_orbit_eV": 2.04, "least_direct_gap_with_spin_orbit_eV": 2.36, "dimensions_of_bonding": 3, "is_polar": false, "nearest_neighbours_Å": {"Y–S": 2.71, "Y–Te": 3.06}, "neighbours": {"Y": "4 S (2 at 2.71 and 2 at 2.73 Å) and 2 Te at 3.06 Å [YS₄Te₂ octahedron, angles 84 to 100°]", "Te": "4 Y at 3.06 Å", "S": "4 Y (2 at 2.71 and 2 at 2.73 Å)"}, "lowest_mixture_of_other_formulas": [{"formula": "Y2S3", "space_group": "Pnma", "share_of_atoms": 0.667, "formation_energy_eV_per_atom": -2.427, "structure_is_from": "the Materials Project"}, {"formula": "Y2Te3", "space_group": "Fddd", "share_of_atoms": 0.333, "formation_energy_eV_per_atom": -1.685, "structure_is_from": "the Materials Project"}], "energy_above_that_mixture_meV_per_atom": 15}, "structure": {"cell": {"a": 4.179, "b": 5.343, "c": 13.375}, "sites": [["Y", "4i", 0, 0, 0.1668], ["Te", "2b", 0, 0.5, 0.5], ["S", "4j", 0.5, 0, 0.2981]], "relaxed_in": "r²SCAN+rVV10", "before_relaxation": {"source": "a calculated one from the Materials Project", "space_group": "Immm", "cell": {"a": 4.194, "b": 5.351, "c": 13.478}, "sites": [["Y", "4i", 0, 0, 0.1665], ["Te", "2b", 0, 0.5, 0.5], ["S", "4j", 0.5, 0, 0.2965]]}}, "notes_on_the_results": {"notes": ["Through its 2 Te and 4 S, Y shares edges with 7 Y, and corners with 4 Y (Y–S/Te–Y 160 to 180°).", "The Y₂S₃ in the mixture lies 10 meV per atom below a measured form, which is in space group P2_1/m (COD 4030479).", "Another structure of this formula, one built by analogy with a form of Nd₂TeS₂, in space group P-3m1, lies 2 meV per atom above the crystal, which counts as a tie, and its volume is about 12% smaller.", "No moments survive from a start with parallel spins.", "The band gap is indirect, from Γ to the zone-boundary point k = (0, 0, 1). The least direct gap lies at a point near k = (0.37, 0.04, 1). Here k is in the reciprocal axes of the conventional cell."]}, "run_times": {"relaxation_and_ground_state": ["r²SCAN+rVV10 single point, 3 runs (5 atoms): from 4 s (72 k-points, spin-polarised) to 9 s (240 k-points) on 4 vCPUs (AMD EPYC), summing to 18 s.", "r²SCAN+rVV10 relaxation (5 atoms, 72 k-points, 6 steps): 9 s on 4 vCPUs (AMD EPYC).", "r²SCAN+rVV10 single point with band energies, 2 runs (5 atoms, 72 k-points): 7 s (bands at 48 k-points) and 11 s (bands at 78 k-points) on 4 vCPUs (AMD EPYC).", "r²SCAN+rVV10+SOC single point with band energies (5 atoms, 48 k-points, bands at 10 k-points): 8 s on 4 vCPUs (AMD EPYC).", "r²SCAN+rVV10+SOC single point with band energies (5 atoms, 48 k-points, with a search for the band edges over many further k-points): 7 s on 16 vCPUs (AMD EPYC).", "Together these used 5.4 vCPU-minutes."]}}